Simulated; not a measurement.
{"formula": "C13H9F2NO", "space_group": "P-1", "property": "relaxed structure and formation energy", "method": {"name": "r²SCAN+rVV10", "program": "dft", "known_error": "On molecular and organic crystals with hydrogen in our tests, none with a Hubbard U, it put 14 formation energies 0.1 eV per atom below their measured enthalpies, and made volumes 5% too small, on average. Its competing phases and elements may have used any of our builds. Put on one zero, their energies agreed within 0.13 meV per atom in nine of ten, but about one magnetic run in fifty ended in another state."}, "notes": ["The hull is built from a list of measured and predicted phases of these elements, in the same method. Most of those were relaxed by a learned potential and then loosely by DFT, which in a few left the potential's cell as it was.", "The formation energy leaves out zero-point energy, which matters with so much hydrogen, and in our tests those of compounds rich in N–H bonds lay 0.06 to 0.19 eV per atom below their measured enthalpies.", "The cohesive energy is relative to free atoms, and not to free molecules.", "An organic compound can lie far above the hull and still keep, since its bonds change only over high barriers.", "The groups are judged by their atoms' distances, and leave out bonds to metals.", "A label such as C1 counts that element's sites, in the structure's order.", "The formation energy is relative to graphite, H₂ molecules, O₂ molecules, N₂ molecules and F₂ molecules.", "Our list of phases has no other structure of this formula, so none was compared.", "In a crystal of molecules, the gap in r²SCAN+rVV10 was typically 35 to 45% narrower than by G₀W₀ in our tests."], "structure": {"cell": {"a": 5.408, "b": 7.295, "c": 12.86, "alpha": 107.83, "beta": 99.84, "gamma": 89.9}, "sites": [["C", "2i", 0.028, 0.2226, 0.1334], ["C", "2i", 0.0782, 0.6871, 0.6862], ["C", "2i", 0.1377, 0.6952, 0.7969], ["C", "2i", 0.1448, 0.2402, 0.3536], ["C", "2i", 0.2118, 0.1849, 0.6796], ["C", "2i", 0.2234, 0.1901, 0.7892], ["C", "2i", 0.249, 0.1481, 0.1702], ["C", "2i", 0.3081, 0.1569, 0.2811], ["C", "2i", 0.3631, 0.6451, 0.1626], ["C", "2i", 0.376, 0.6543, 0.2726], ["C", "2i", 0.4125, 0.2617, 0.6478], ["C", "2i", 0.4185, 0.2547, 0.5315], ["C", "2i", 0.4358, 0.2755, 0.8656], ["H", "2i", 0.0468, 0.1163, 0.6191], ["H", "2i", 0.0355, 0.2671, 0.5026], ["H", "2i", 0.0726, 0.1278, 0.8153], ["H", "2i", 0.2079, 0.6279, 0.6304], ["H", "2i", 0.2019, 0.5787, 0.0996], ["H", "2i", 0.2222, 0.5944, 0.298], ["H", "2i", 0.3091, 0.6381, 0.8284], ["H", "2i", 0.3718, 0.0828, 0.1124], ["H", "2i", 0.4789, 0.0979, 0.3108], ["O", "2i", 0.3805, 0.7421, 0.5013], ["N", "2i", 0.1896, 0.247, 0.4658], ["F", "2i", 0.0276, 0.7845, 0.9744], ["F", "2i", 0.448, 0.2804, 0.9719]], "relaxed_in": "r²SCAN+rVV10", "before_relaxation": {"source": "a measured one from the Crystallography Open Database", "space_group": "P-1", "cell": {"a": 5.46, "b": 7.693, "c": 13.038, "alpha": 106.76, "beta": 100.37, "gamma": 90.02}, "sites": [["C", "2i", 0.03, 0.225, 0.1382], ["C", "2i", 0.0684, 0.6858, 0.6854], ["C", "2i", 0.1283, 0.6936, 0.7934], ["C", "2i", 0.1452, 0.2397, 0.3544], ["C", "2i", 0.2124, 0.1829, 0.6779], ["C", "2i", 0.2241, 0.1886, 0.7854], ["C", "2i", 0.2438, 0.1499, 0.1747], ["C", "2i", 0.3031, 0.1574, 0.2831], ["C", "2i", 0.3759, 0.6461, 0.1674], ["C", "2i", 0.3893, 0.6556, 0.2747], ["C", "2i", 0.4073, 0.2606, 0.6461], ["C", "2i", 0.4144, 0.2532, 0.5308], ["C", "2i", 0.4286, 0.2742, 0.8608], ["H", "2i", 0.062, 0.121, 0.622], ["H", "2i", 0.067, 0.263, 0.508], ["H", "2i", 0.094, 0.135, 0.81], ["H", "2i", 0.176, 0.623, 0.633], ["H", "2i", 0.246, 0.589, 0.109], ["H", "2i", 0.256, 0.591, 0.298], ["H", "2i", 0.278, 0.635, 0.82], ["H", "2i", 0.335, 0.091, 0.125], ["H", "2i", 0.442, 0.105, 0.31], ["O", "2i", 0.3879, 0.7448, 0.5012], ["N", "2i", 0.1886, 0.2452, 0.466], ["F", "2i", 0.027, 0.7821, 0.968], ["F", "2i", 0.4421, 0.28, 0.9657]]}}, "values": {"formation_energy_eV_per_atom": -0.255, "energy_above_hull_meV_per_atom": 257, "cohesive_energy_eV_per_atom": 5.28, "band_gap_eV": 3.31, "gap_is_direct": false, "least_direct_gap_eV": 3.36, "density_g_per_cm3": 1.63, "volume_Å3_per_atom": 9.14, "magnetic_order": "none", "covalent_groups_of_non_metals_per_formula_unit": {"C13H9F2NO": 1}, "dimensions_of_bonding": 0, "is_polar": false, "nearest_neighbours_Å": {"H–N": 1.02, "C–H": 1.08, "C–O": 1.23, "C–F": 1.35, "C–C": 1.38}, "neighbours": {"C1 and C13": "1 F at 1.35 Å and 2 C at 1.38 Å", "C2, C3, C5, C6, C7, C8, C9 and C10": "1 H at 1.08 to 1.09 Å and 2 C at 1.38 to 1.40 Å (C–C–C 118 to 121°)", "C4": "2 C at 1.40 Å and 1 N at 1.41 Å", "C11": "3 C (2 at 1.40 and 1 at 1.49 Å)", "C12": "1 O at 1.23 Å, 1 N at 1.36 Å and 1 C at 1.49 Å", "H1, H3, H4, H5, H6, H7, H8 and H9": "1 C at 1.08 to 1.09 Å", "H2": "1 N at 1.02 Å, facing 1 O at 2.24 Å (N–H···O 153°)", "O": "1 C at 1.23 Å", "N": "1 H at 1.02 Å and 2 C at 1.36 and 1.41 Å (C–N–C 127°)", "F1 and F2": "1 C at 1.35 Å"}, "lowest_mixture_of_other_formulas": [{"formula": "C", "share_of_atoms": 0.481}, {"formula": "NH4HF2", "space_group": "Pmna", "share_of_atoms": 0.308, "formation_energy_eV_per_atom": -1.183, "structure_is_from": "the Materials Project"}, {"formula": "H2O", "space_group": "R-3", "share_of_atoms": 0.115, "formation_energy_eV_per_atom": -1.067, "structure_is_from": "the Materials Project"}, {"formula": "CH4", "space_group": "I-43m", "share_of_atoms": 0.096, "formation_energy_eV_per_atom": -0.258, "structure_is_from": "the Materials Project"}], "energy_above_that_mixture_meV_per_atom": 257}, "measured": ["Measured at 290 K: a = 5.460 Å, b = 7.693 Å, c = 13.038 Å, α = 106.76°, β = 100.37° and γ = 90.02° (CrystEngComm, 2008; COD 7201557). The relaxed volume is 7.7% smaller. In the measured cell, the relaxed fractional coordinates put every atom but H within 0.09 Å of its measured place, and every H within 0.28 Å. A measured place of H is often rough, above all where it was found with X-rays, which hardly see H and put it too near the atom that it is bonded to."], "notes_on_the_results": {"notes": ["DFT reaches this structure both by itself and after a learned potential has taken the relaxation's first steps. No distortion of lower symmetry was looked for, except any that an order of spins or orbitals brings, so the crystal may be unstable against one.", "Its volume ends 8% smaller than in the measured structure from which it began. The calculation leaves out thermal and zero-point expansion.", "The strongest bonds, judged by their lengths, form separate C₁₃H₉ONF₂ groups, and the shortest contact between those is H–O at 2.24 Å. Between atoms other than H it is F–F at 2.85 Å.", "No moments survive from a start with parallel spins.", "The band gap is indirect, from the zone-boundary point k = (0, 0, 0.5) to the zone-boundary point k = (0.5, 0.5, −0.5). The least direct gap lies at the zone-boundary point k = (0, 0, 0.5). Here k is in the reciprocal axes of the conventional cell."]}, "run_times": {"relaxation_and_ground_state": ["The learned potential PET-MAD, first guess at the structure, which DFT may not use (52 atoms): 36 s on 4 vCPUs (AMD EPYC).", "r²SCAN+rVV10 single point, 2 runs (52 atoms, 24 k-points, spin-polarised): 9 to 11 s each on 16 vCPUs (AMD EPYC).", "r²SCAN+rVV10 relaxation, 5 runs (52 atoms): from 11 s (24 k-points, 2 steps) to 50 s (18 k-points, 9 steps) on 16 vCPUs, summing to 2.1 min.", "r²SCAN+rVV10 single point with band energies, 3 runs (52 atoms, 24 k-points): from 5 s (bands at 15 k-points) to 27 s (bands at 46 k-points) on 16 vCPUs, summing to 54 s.", "Together these used 56 vCPU-minutes."]}}